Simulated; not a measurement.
{"formula": "CuPtO2", "space_group": "Pmna", "property": "altermagnetism and spin splitting", "method": {"name": "r²SCAN+U (U = 3 eV on Cu)", "program": "dft", "known_error": "Its classing of a given order agreed with a second analysis for all 137 antiferromagnets in our tests, so it is as sure as the calculated order and structure."}, "notes": ["The values leave out spin–orbit coupling.", "The remaining notes are on the crystal's structure and ground state.", "In our tests on ten oxides and oxychlorides of divalent Cu, the gap in r²SCAN with a U missed measured ones by 0.4 eV on average, and was from 1.0 too narrow to 0.4 too wide.", "With spin–orbit coupling a gap in r²SCAN+U is usually too narrow, so it needn't be nearer the real one than the gap without.", "r²SCAN+U can choose the wrong magnetic order, or give one to a crystal that really has none.", "Where Cu is beyond divalent, the gap and the moments can be false: r²SCAN with a U gave both to LaCuO₃, whose films are paramagnetic metals (Wang et al., arXiv:2504.07369, 2025)."], "structure": {"cell": {"a": 5.246, "b": 4.231, "c": 4.26}, "sites": [["Cu", "2a", 0, 0, 0], ["Pt", "2c", 0.5, 0.5, 0], ["O", "4g", 0.25, 0.238, 0.25]], "relaxed_in": "r²SCAN+U (U = 3 eV on Cu)", "starting_structure": "a calculated one from the Materials Project"}, "values": {"is_altermagnet": false, "largest_spin_moment_within_a_sphere_μB": 0.64, "best_other_order_less_best_altermagnet_meV_per_magnetic_atom": -5.3}, "ground_state": {"method": "r²SCAN+U", "program": "dft", "energy_above_hull_meV_per_atom": 0, "magnetic_order": "antiferromagnetic"}, "notes_on_the_results": {"notes": ["In the calculated order, spins are opposed in all of the Cu–Cu pairs at 3.38 Å and in all at 4.23 Å. The real crystal's pattern can be another.", "It isn't an altermagnet, since a translation takes one spin's atoms to the other's, which makes the two spins' bands the same at every k-point. Of the orders that were searched, the best altermagnet lies 5.3 meV per Cu higher. That compares the best order of each sort on the structure and k-points of the search's rougher runs, and so leaves out what each gains by relaxing."]}}